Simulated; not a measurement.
{"formula": "Cd4SiSe6", "space_group": "Cc", "property": "effective masses", "method": {"name": "r²SCAN+rVV10 without spin–orbit coupling or phonons, as the bare bands' conductivity masses, averaged over each edge's carriers at 300 K", "program": "The DFT code and BoltzTraP2 26.3.1", "known_error": "In our tests against HSE06 with spin–orbit coupling, r²SCAN's mean masses were 8% off for the electrons of 12 semiconductors and 13% off for the holes of nine, which were mostly too light."}, "notes": ["A carrier's mass is the harmonic mean over directions.", "The distance to the next band is the least at one k-point, among the states within 0.1 eV of the edge.", "The remaining notes are on the crystal's structure and ground state.", "The gap in r²SCAN+rVV10 is typically 20 to 30% too narrow, by our tests."], "structure": {"cell": {"a": 12.868, "b": 7.376, "c": 12.842, "beta": 110.08}, "sites": [["Cd", "4a", 0, 0.0718, 0], ["Cd", "4a", 0.1314, 0.2995, 0.343], ["Cd", "4a", 0.315, 0.3914, 0.6943], ["Cd", "4a", 0.3414, 0.105, 0.0091], ["Si", "4a", 0.0663, 0.2336, 0.7569], ["Se", "4a", 0.1071, 0.4797, 0.6708], ["Se", "4a", 0.1421, 0.2791, 0.9423], ["Se", "4a", 0.1416, 0.0119, 0.2066], ["Se", "4a", 0.3216, 0.2507, 0.5074], ["Se", "4a", 0.3806, 0.2555, 0.2102], ["Se", "4a", 0.4465, 0.2654, 0.8866]], "relaxed_in": "r²SCAN+rVV10", "starting_structure": "a measured one from the Crystallography Open Database"}, "values": {"electron_mass_mₑ": 0.16, "electron_masses_by_direction_mₑ": {"along b": 0.17, "across that direction": 0.16}, "electron_density_of_states_mass_mₑ": 0.16, "effective_density_of_conduction_states_at_300_K_per_cm3": 1.5e+18, "conduction_bottom_at": "Γ", "distance_to_the_next_conduction_band_eV": 1.33, "hole_mass_mₑ": 1.1, "hole_masses_by_direction_mₑ": {"at 4° from a": 0.76, "along b": 1.1, "at 4° from the normal to the ab plane": 2.6}, "hole_density_of_states_mass_mₑ": 1.3, "effective_density_of_valence_states_at_300_K_per_cm3": 3.6e+19, "valence_top_at": "Γ", "distance_to_the_next_valence_band_eV": 0.0}, "ground_state": {"method": "r²SCAN+rVV10", "program": "dft", "energy_above_hull_meV_per_atom": 0, "magnetic_order": "none"}, "run_times": {"this_property": ["r²SCAN+rVV10 single point with band energies, 6 runs (22 atoms, 18 k-points): from 25 s (bands at 34 k-points) to 3.5 min (bands at 320 k-points) on 16 vCPUs (AMD EPYC), summing to 13 min.", "BoltzTraP2, band interpolation and Boltzmann transport (22 atoms, 8 bands, 654 irreducible k-points): 25 s on 4 vCPUs (AMD EPYC).", "Together these used 3.4 vCPU-hours."]}}